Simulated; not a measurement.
{"formula": "HfZrO4", "space_group": "P-4m2", "property": "band gap under pressure", "method": {"name": "r²SCAN, from cells of slightly less and more volume with the shape and atoms relaxed, at 0 K", "program": "dft", "known_error": "In our tests of r²SCAN on nine mostly stiff crystals without moments, the gap's dE/d ln V was on average 1.0 eV from the measured one and its dE/dP 7 meV per GPa, though a soft crystal's error per GPa can be many times that."}, "notes": ["The slopes leave out spin–orbit coupling, which can change them.", "The remaining notes are on the crystal's structure and ground state.", "The gap in r²SCAN is typically 20 to 30% too narrow, by our tests."], "caution": "Some of these results are doubtful; see the notes after them.", "structure": {"cell": {"a": 3.589, "c": 5.215}, "sites": [["Hf", "1a", 0, 0, 0], ["Zr", "1c", 0.5, 0.5, 0.5], ["O", "2g", 0, 0.5, 0.1951], ["O", "2g", 0, 0.5, 0.6979]], "relaxed_in": "r²SCAN", "starting_structure": "an ordered model of a disordered alloy, made by putting other elements into a structure from the Materials Project or the Crystallography Open Database and relaxing it with the learned potential PET-OMat"}, "values": {"gap_slope_with_pressure_meV_per_GPa": null, "gap_slope_with_log_volume_eV": null, "least_direct_gap_slope_with_log_volume_eV": -1.15, "hydrostatic_bulk_modulus_GPa": 188}, "ground_state": {"method": "r²SCAN", "program": "dft", "energy_above_hull_meV_per_atom": 38, "band_gap_eV": 4.85, "band_gap_with_spin_orbit_eV": 4.84, "magnetic_order": "none"}, "notes_on_the_results": {"notes": ["With 2% less and more volume (steps of 0.02 in ln V), and the shape and atoms relaxed, the pressure changes by +4.00 and −3.52 GPa, which is a bulk modulus of 188 GPa. Each 1% of volume changes a by 0.24% and c by 0.52%.", "The r²SCAN gap changes by −16 meV when squeezed and by −18 meV when stretched. Those make no single slope, as the top of the valence bands moves to another k-point when squeezed. The squeezed side alone gives a dE/d ln V of 0.80 eV and the stretched side −0.89, and neither counts as a result.", "The least direct gap changes by +23 meV when squeezed and by −23 meV when stretched, so its dE/d ln V is −1.15 eV and its dE/dP is 6.1 meV per GPa."]}, "run_times": {"this_property": ["r²SCAN relaxation in a fixed cell, 5 runs (6 atoms, 576 k-points): from 9 s (1 step) to 33 s (4 steps) on 4 vCPUs (AMD EPYC), summing to 90 s.", "r²SCAN single point with band energies, 3 runs (6 atoms, 150 k-points, bands at 39 k-points): 5 to 6 s each on 4 vCPUs (AMD EPYC), summing to 17 s.", "Together these used 7.1 vCPU-minutes."]}}